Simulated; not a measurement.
{"formula": "TiMnCo2Rh2Al2", "space_group": "P-4m2", "property": "orbital make-up of the electronic states", "method": {"name": "r²SCAN, with Löwdin's projections of the states", "program": "our DFT code", "known_error": "In our tests on 61 crystals, our DFT code and VASP agreed within 0.05 eV on a centre and 1 point on a share nine times in ten, but another choice of orbitals often changes a share by 10 to 60% of itself, and typically moves a centre by 0.1 eV, or by 0.3 for an early metal's d and 0.7 for a metal's p."}, "notes": ["Our DFT code projects the states on free atoms' orbitals, made orthogonal by Löwdin's method, and our own script averages over energy, so counts and shares are approximate.", "A shell's centre is the mean energy of the middle 80% of its filled states, over all its element's atoms, and its marks are the means around their 10% and 90% points. Its count includes its share of the bonds, so a formally empty shell has one too.", "Energies are from the Fermi level, and states are counted down to −12 eV, or −17 for Ti 3d and Al 3p. A shell may have gaps between its marks, so its centre is a mean and needn't be a level. Weight in a distant band can pull a mark far out, and the centre too.", "Densities of states are of both spins, and are converged to about 5%, except beside narrow peaks and in dips. Those at the Fermi level are averaged over about 0.1 eV, so beside a steep edge they take in its tail.", "The rest of the states lies in shells that aren't named, such as most elements' outer s, or in no orbital, as between the atoms. Most metals' empty p shells aren't projected on, so their neighbours' counts and shares take in part of that weight.", "The remaining notes are on the crystal's structure and ground state.", "r²SCAN puts the magnetic metals Cr, Fe and Co too low in energy beside many of their compounds, so one that has been made can seem unstable, most of all where that element is among its competing phases.", "r²SCAN can give a metal moments that are too large, or that the real one lacks, and can choose the wrong order."], "values": {"filled_shells": {"Ti 3d": {"electrons_per_atom": 2.8, "centre_eV": -2.67, "lower_mark_eV": -5.2, "upper_mark_eV": -0.8}, "Mn 3d": {"electrons_per_atom": 5.6, "centre_eV": -2.54, "lower_mark_eV": -4.6, "upper_mark_eV": -0.9}, "Co 3d": {"electrons_per_atom": 7.9, "centre_eV": -1.92, "lower_mark_eV": -3.8, "upper_mark_eV": -0.8}, "Rh 4d": {"electrons_per_atom": 8.4, "centre_eV": -3.31, "lower_mark_eV": -5.0, "upper_mark_eV": -1.4}, "Al 3p": {"electrons_per_atom": 2.5, "centre_eV": -3.61, "lower_mark_eV": -6.1, "upper_mark_eV": -1.0}}, "states_at_the_fermi_level_per_eV_per_atom": 0.18, "mean_states_per_eV_per_atom_in_ranges_from_the_fermi_level": {"−1.5 to 0 eV": 0.95, "−0.3 to 0 eV": 0.18, "0 to 0.3 eV": 0.22, "0 to 1.5 eV": 0.49}, "shares_at_the_fermi_level_percent": {"Co 3d": 24, "Rh 4d": 20, "Al 3p": 20, "Ti 3d": 14, "Mn 3d": 9, "the rest": 13}, "states_at_the_fermi_level_per_eV_per_atom_of_its_element": {"Ti 3d": 0.2, "Mn 3d": 0.12, "Co 3d": 0.17, "Rh 4d": 0.14, "Al 3p": 0.14}}, "structure": {"cell": {"a": 4.153, "c": 6.002}, "sites": [["Ti", "1a", 0, 0, 0], ["Mn", "1c", 0.5, 0.5, 0.5], ["Co", "2g", 0, 0.5, 0.2507], ["Rh", "2g", 0, 0.5, 0.7514], ["Al", "1b", 0.5, 0.5, 0], ["Al", "1d", 0, 0, 0.5]], "relaxed_in": "r²SCAN", "starting_structure": "a calculated one from the Open Quantum Materials Database"}, "ground_state": {"method": "r²SCAN", "program": "our DFT code", "energy_above_hull_meV_per_atom": 33, "magnetic_order": "ferromagnetic"}, "notes_on_the_results": {"notes": ["Within 1.5 eV of the Fermi level the density of states, per eV and atom and averaged over about 0.1 eV, is highest (1.84) at the lower end of that range. Within 1.5 eV of the Fermi level it is lowest (0.17) at −0.05 eV."]}, "run_times": {"this_property": ["Our DFT code, r²SCAN single point with density of states (8 atoms, 486 k-points, 2,816-point k-mesh for the density of states, spin-polarised): 64 s on 16 vCPUs (Intel Xeon)."]}}